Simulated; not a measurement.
{"formula": "NiAsP", "space_group": "P2_13", "property": "band gap", "method": {"name": "HSE06, without phonons or spin–orbit coupling", "program": "dft", "known_error": "In our tests HSE06 closed several narrow gaps, of up to 0.3 eV, and an optical one of 0.75 eV. A zero can also be false where the real crystal has a lower symmetry."}, "structure": {"cell": {"a": 5.595}, "sites": [["Ni", "4a", 0.0096, 0.0096, 0.0096], ["As", "4a", 0.381, 0.381, 0.381], ["P", "4a", 0.619, 0.619, 0.619]], "relaxed_in": "r²SCAN", "starting_structure": "a calculated one from the Open Quantum Materials Database"}, "values": {"band_gap_eV": 0.0}, "ground_state": {"method": "r²SCAN", "program": "dft", "energy_above_hull_meV_per_atom": 32, "band_gap_eV": 0.0, "magnetic_order": "none"}, "notes_on_the_results": {"notes": ["The valence and conduction bands overlap, by at least 0.22 eV.", "The remaining notes are on the crystal's structure and ground state.", "Another structure of this formula, one from Alexandria in space group P2_1/c, lies 15 meV per atom below the crystal."]}, "run_times": {"this_property": ["HSE06 single point with band energies (12 atoms, 5×5×5 k-mesh, bands at 5 k-points): 65 s on 16 vCPUs (Intel Xeon)."]}}